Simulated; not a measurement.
{"formula": "Lu2OsPd", "space_group": "P4/mmm", "property": "optical response and colour of a metal", "method": {"name": "r²SCAN", "program": "dft", "known_error": "In our tests on 21 metals, its reflectance near 633 nm missed the measured one by 4 percentage points in the median, but by 19 to 28 in copper, TiN and AuAl₂, and in an earlier test by 38 in VN."}, "notes": ["The spectrum is that of independent particles, without local fields or spin–orbit coupling. The free electrons' damping isn't calculated, but taken as 0.1 eV. The transitions between bands are smeared by 0.1 eV, and their lifetimes, which would smooth peaks and dips, are left out.", "A reflectance is a flat surface's at normal incidence, and the colour is that of its mirror reflection in daylight. They and ε are means over polarisations. The film is free-standing and has that mean ε, and the sunlight is AM1.5G. The sphere is far smaller than the wavelength, and a value for a range is a mean over photon energy.", "The lowest plasmon is taken as the first energy at which ε₁ rises through zero with an ε₂ under 2, or under 5 if that zero is sharp. The strongest peak of energy loss can lie far higher. Over 8 eV ε₁ often grazes zero, so the plasmon can be many eV wide, and another zero could have counted. Its energy hasn't been tested against measurement."], "caution": "The crystal's structure or ground state is in some doubt; see the notes after the results.", "structure": {"cell": {"a": 3.372, "c": 6.693}, "sites": [["Lu", "2g", 0, 0, 0.2389], ["Os", "1c", 0.5, 0.5, 0], ["Pd", "1d", 0.5, 0.5, 0.5]], "relaxed_in": "r²SCAN", "starting_structure": "a calculated one from the Alexandria database"}, "values": {"unscreened_plasma_energy_of_free_electrons_eV": 4.09, "least_unscreened_plasma_energy_over_polarisations_eV": 3.4, "polarisation_of_plasmon_and_onset": "along c", "lowest_plasmon_eV": 11.61, "interband_onset_eV": null, "reflectance_percent": {"450 nm": 47, "550 nm": 52, "633 nm": 52, "650 nm": 53}, "permittivity_at_633_nm": {"ε1": 0.67, "ε2": 20}, "interband_ε2": {"0.5 eV": 61, "0.75 eV": 44, "1 eV": 36, "1.25 eV": 20, "1.5 eV": 18, "2 eV": 19, "3 eV": 10, "5 eV": 12}, "colour_CIELAB": {"L*": 77, "a*": -1, "b*": 5, "C*": 5}, "sunlight_absorbed_by_an_opaque_piece_percent": 42, "daylight_through_a_10_nm_film_percent": 25, "width_of_hyperbolic_range_eV": 0.0, "absorption_of_a_small_sphere_in_water_um2_per_um3": {"400 to 700 nm": 18, "700 to 1350 nm": 5.5}, "mean_interband_ε2_from_800_to_2500_nm": 34}, "ground_state": {"method": "r²SCAN", "program": "dft", "energy_above_hull_meV_per_atom": 0, "magnetic_order": "none"}, "notes_on_the_results": {"notes": ["The free electrons' plasma energy is 4.09 eV (3.4 across c and 5.2 along c). The plasmon is given for light polarised along c, where the crystal conducts best. That polarisation's ε₁ first rises through zero at 2.48 eV, but with an ε₂ of 9.8 that is too damped to count as a plasmon. The lowest zero that is sharp, or has little loss, is the plasmon at 11.61 eV.", "Up to 8 eV, the mean ε₂ of the transitions between bands has local peaks of 12 at 4.8 eV and 8.4 at 7.4 eV. For light polarised along c, the ε₂ of the transitions between bands is already over 1 at 0.3 eV, the lowest energy that is looked at, so no onset is given. A clear window, in which it stays under 1 just above the plasmon, is looked for only where the plasmon lies under 5 eV.", "At 633 nm, by axis, ε is 1.9 + 25i across c and −1.7 + 8.9i along c. Depending on the polarisation, it reflects 56% across c and 45% along c, a contrast of 11 points.", "The absorption of a small sphere of it in water has no strong, clear peak between 0.5 and 5 eV, but rises to 41 μm² per μm³ by 5 eV. The sphere's plasmon needs ε₁ near −3.5 and a small ε₂.", "From 1.24 eV to 2.14 eV, ε₁ is negative for one polarisation and positive for another, and that is the widest of several such stretches. But to count as hyperbolic it has to be larger in size than ε₂ in both, and no such range is 0.05 eV wide. Within that stretch it comes nearest at 1.64 eV, where ε is 7.7 + 24i across c and −9.4 + 8.6i along c.", "The remaining notes are on the crystal's structure and ground state.", "Learned potentials relaxed some other structures of this formula and put them higher, and DFT didn't calculate them, so one may still be lower."]}, "run_times": {"this_property": ["r²SCAN single point with independent-particle optics (4 atoms, 810 k-points, 405-point k-mesh for the optics, 86 bands, k·p interpolation between the k-points): 77 s on 4 vCPUs (Intel Xeon)."]}}